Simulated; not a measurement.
{"formula": "ZnIBr2", "space_group": "P1", "property": "band gap", "method": {"name": "HSE06, without phonons or spin–orbit coupling, but for the values that name the coupling", "program": "dft", "known_error": "In our tests on 31 oxides and halides of Zn, Cd, Ga, In, Ge, Sn or Sb, HSE06's gap was nearly always narrower than the measured one, by 0.55 eV on average."}, "notes": ["The change that spin–orbit coupling makes to the gap is from HSE06 made self-consistent with it.", "Coordinates of k are in the reciprocal axes of the conventional cell."], "structure": {"cell": {"a": 5.946, "b": 6.401, "c": 8.606, "alpha": 92.93, "beta": 69.58, "gamma": 62.53}, "sites": [["Zn", "1a", 0, 0, 0], ["Zn", "1a", 0.1963, 0.4317, 0.1709], ["I", "1a", 0.205, 0.6265, 0.4422], ["I", "1a", 0.3197, 0.2284, 0.5952], ["Br", "1a", 0.0454, 0.1455, 0.2479], ["Br", "1a", 0.4361, 0.8344, 0.7556], ["Br", "1a", 0.6357, 0.2888, 0.9289], ["Br", "1a", 0.8464, 0.7179, 0.0887]], "relaxed_in": "r²SCAN+rVV10", "starting_structure": "a calculated one from the Alexandria database"}, "values": {"band_gap_eV": 2.88, "gap_type": "indirect, but nearly direct", "valence_top_at": "zone-boundary point k = (0, 0.5, −0.5)", "conduction_bottom_at": "zone-boundary point k = (0, 0.5, 0)", "least_direct_gap_eV": 2.9, "least_direct_gap_at": "zone-boundary point k = (0, 0.5, −0.5)", "band_gap_with_spin_orbit_eV": 2.66, "least_direct_gap_with_spin_orbit_eV": 2.68}, "ground_state": {"method": "r²SCAN+rVV10", "program": "dft", "energy_above_hull_meV_per_atom": 34, "band_gap_eV": 2.15, "band_gap_with_spin_orbit_eV": 1.95, "magnetic_order": "none"}, "run_times": {"this_property": ["HSE06 single point with band energies, 2 runs (8 atoms): 7 s (18 k-points, bands at 4 k-points) and 46 s (48 k-points, bands at 5 k-points) on 16 vCPUs.", "HSE06+SOC single point with band energies (8 atoms, 18 k-points, bands at 4 k-points): 92 s on 16 vCPUs (Intel Xeon).", "Together these used 39 vCPU-minutes."]}}